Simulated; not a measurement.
{"formula": "Y4Ga2O9", "space_group": "P2_1/c", "property": "point defect", "of": {"defect": "Mg on Y's site", "site": ["Y", "4e", 0.2741, 0.1001, 0.7995]}, "method": {"name": "HSE06 supercell at one k-point, with the atoms held where r²SCAN left them after a search in PBEsol, and corrected for its size", "program": "VASP 6.6.1, with our DFT code for the band gap and the permittivities, and pydefect 0.10.1 for the correction", "known_error": "Only two deep acceptors' levels were checked, which were 0.06 and 0.13 eV deeper than measured; it binds localised holes less deeply than our study in r²SCAN, by up to 2 eV in the widest gaps."}, "notes": ["Only the nearest neighbours are listed, so longer bonds may be left out.", "The remaining notes are on the crystal's structure and ground state.", "The gap in r²SCAN is typically 20 to 30% too narrow, by our tests."], "caution": "Some of these results are doubtful; see the notes after them.", "values": {"host_band_gap_eV": 5.34, "stable_charges": null, "transition_levels": [{"charges": "+2/0", "above_valence_band_eV": null, "below_conduction_band_eV": null}, {"charges": "0/-1", "above_valence_band_eV": 0.88, "below_conduction_band_eV": 4.45}]}, "structure": {"cell": {"a": 7.359, "b": 10.535, "c": 11.307, "beta": 107.87}, "sites": [["Y", "4e", 0.0841, 0.115, 0.4095], ["Y", "4e", 0.236, 0.6183, 0.7201], ["Y", "4e", 0.2741, 0.1001, 0.7995], ["Y", "4e", 0.4079, 0.6309, 0.058], ["Ga", "4e", 0.0851, 0.6729, 0.3914], ["Ga", "4e", 0.4463, 0.1678, 0.1209], ["O", "4e", 0.0251, 0.5149, 0.3266], ["O", "4e", 0.0351, 0.2345, 0.7478], ["O", "4e", 0.1179, 0.7393, 0.5455], ["O", "4e", 0.1882, 0.0058, 0.6052], ["O", "4e", 0.3136, 0.2356, 0.9719], ["O", "4e", 0.3213, 0.7315, 0.387], ["O", "4e", 0.3342, 0.0009, 0.3915], ["O", "4e", 0.4333, -0.0018, 0.141], ["O", "4e", 0.4783, 0.2467, 0.7688]], "relaxed_in": "r²SCAN", "starting_structure": "a calculated one from the Materials Project"}, "ground_state": {"method": "r²SCAN", "program": "our DFT code", "energy_above_hull_meV_per_atom": 29, "magnetic_order": "none"}, "notes_on_the_results": {"notes": ["Charges from +3 to −1 were calculated, in a supercell of 120 atoms whose images lie 11.4 Å apart. There, at one mean-value k-point, away from Γ, VASP relaxed 18 defect structures with PBEsol, and then, with r²SCAN, the best at each charge that the defect held. A relaxation stops, often at its first step in the second functional, once it is predicted to gain under 4 meV more in the first or 8 meV in the second, and that gain is counted. One that runs out of steps may have up to 50 meV left. The size correction (after Kumagai and Oba) uses a static permittivity of 12.8 to 14.7 by axis. Of three sites it is on the one that is lowest at a charge of −1, by 0.04 and 0.17 eV in PBEsol. Its other charges were started only there, and on another site its levels may differ. Of the four sites that Y has, only three were calculated.", "VASP then ran HSE06 on five of the defect's structures and on the perfect cell, with the atoms held. Those are the states that were stable in r²SCAN or might become so, and the hybrid hasn't tested any other charge. The valence-band top is the perfect cell's highest level, moved by r²SCAN's step from its k-point to the true top, and the gap of 5.3 eV is HSE06's by our DFT code.", "The study in r²SCAN has these doubts. The closed shell at a charge of +1 came out unstable beside a stable open one, from whose structure it wasn't started. So a lower form or spin of it may have been missed, and its energy and levels aren't settled. By this method a hole also traps itself in the perfect crystal, by 0.83 eV, so no more than the rest of its depth binds it to the defect. The hybrid ran only on its structures, so a level beside a charge of +1 isn't settled here either.", "As the Fermi level rises through the gap, the defect's charge seems to go from +2 to 0, then −1. (+2/0) isn't settled, and came out 0.56 eV above the valence-band top and 4.78 eV below the conduction-band bottom. It takes more than one electron at once, but there the charge +1 lies 0.04 eV higher, so near that a negative U isn't shown. (0/−1) lies 0.88 eV above the valence-band top and 4.45 eV below the conduction-band bottom.", "Counting from the valence-band top, the study from r²SCAN's energies, in the same gap, has (+2/0) unsettled at 0.27 eV; (0/−1) at 1.33 eV. That study's energy at a charge of 0 isn't plain r²SCAN's, whose self-interaction tends to spread a carrier. The trapped hole's energy is taken from its orbital, as calculated in the same structure without that carrier. Not all of that study's levels are settled.", "At a charge of −1, it has 6 O at 2.02 to 2.37 Å, where Y had 6 O at 2.19 to 2.36 Å. At a charge of 0, with one unpaired electron and 77% of the atoms' spin on one O, it has 6 O at 2.04 to 2.49 Å, where Y had 6 O at 2.19 to 2.36 Å. At a charge of +2, with one unpaired electron and 62% of the atoms' spin on one O, it has 6 O at 1.95 to 2.49 Å, where Y had 6 O at 2.19 to 2.36 Å, and lies 0.5 Å off the site, and 2 O atoms have moved 1.2 to 1.4 Å off their sites, and two O have formed a bond of 1.45 Å.", "At a charge of +1, HSE06 leaves a force of 1.3 eV/Å, net of any in the perfect cell, on an atom of a localised state that misses being stable by 0.04 eV, so that state might gain up to some tenths of an eV by relaxing. With self-interaction taken out, the study in r²SCAN traps a hole 1.33 eV from the valence-band top, at a charge of 0. Methods can differ by half an eV or more on such a carrier, even on one structure.", "HSE06 often makes so wide a gap too narrow, by a few tenths of an eV or, in the widest, by over 2 eV, so levels may lie further from one edge or both than is given, and one just inside the true gap may be missed."]}, "run_times": {"this_property": ["Our DFT code, r²SCAN single point (60 atoms, 12 k-points): 13 s on 16 vCPUs (Intel Xeon).", "Our DFT code, HSE06 single point with band energies (60 atoms, 6 k-points, bands at 1 k-point): 2.7 min on 32 vCPUs (Intel Xeon).", "Our DFT code, r²SCAN single point with band energies (60 atoms, 24 k-points, bands at 4 k-points): 22 s on 16 vCPUs (Intel Xeon).", "Our DFT code, r²SCAN DFPT Γ-point phonons, permittivity and Born charges with their ground state (60 atoms, 12 k-points, further k-points of its own for the field's response): 8.4 min on 16 vCPUs (Intel Xeon).", "pydefect, finite-size charge corrections, 31 runs: 2 to 5 s each on 4 vCPUs, summing to 90 s.", "Its runs, timed or not, include those on the perfect crystal, and the semilocal search for the defect's structures."]}}